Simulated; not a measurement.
{"formula": "GaF3", "space_group": "R-3c", "property": "an insulator's quasiparticle gap, as photoemission measures it", "method": {"name": "G₀W₀, starting from the crystal as relaxed in r²SCAN", "program": "dft", "settings": {"start": "HSE06"}, "as_run": ["G₀W₀ from HSE06, by the DFT code, on the structure that r²SCAN relaxed in the DFT code, with the screening's full dependence on frequency and without spin–orbit coupling or phonons."], "by_quantity": ["band gap, least direct gap: G₀W₀ from HSE06"], "in_general": "One step of many-body perturbation theory corrects a starting functional's band edges for screened exchange and correlation. Excitons, phonons and spin–orbit coupling, which usually lower absorption edges, are left out. Started from r²SCAN it averaged 0.1 eV above 24 simple solids' measured gaps, and started from HSE06 0.3, scattering by 0.2. From r²SCAN, shallow filled d levels left gaps too narrow, by 1.4 eV in CuCl and 0.5 in ZnO, probably partly because our basis is incomplete. The DFT code calculates the quasiparticle levels. Our own scripts extrapolate them in plane waves and k-points, interpolate the corrections onto the crystal's denser bands, and for heavy atoms may estimate spin–orbit coupling from its effect in r²SCAN."}, "notes": ["G₀W₀ from HSE06, by the DFT code, on the structure that r²SCAN relaxed in the DFT code, with the screening's full dependence on frequency and without spin–orbit coupling or phonons."], "caution": "Some of these results are doubtful; see the notes after them.", "values": {"band_gap_by_G₀W₀_from_HSE06_in_eV": 10.84, "least_direct_gap_by_G₀W₀_from_HSE06_in_eV": 10.89, "excess_of_the_least_direct_gap_over_the_band_gap_by_G₀W₀_from_HSE06_in_eV": 0.05}, "structure": {"cell": {"a": 4.937, "c": 13.103}, "sites": [["Ga", "6b", 0, 0, 0], ["F", "18e", 0.3807, 0, 0.25]], "relaxed_in": "r²SCAN", "starting_structure": "a measured one from the Crystallography Open Database"}, "notes_on_the_results": {"notes": ["Band gap by G₀W₀: 10.84 eV, indirect, from a point near k = (0.15, 0.11, 0.04) to Γ. The least direct gap is 10.89 eV, at Γ. Other k-points, in another valley or along a flat band, lie so near an edge in energy that whether the gap is direct is too close to tell. Taken at face value, the valence band is 0.02 eV lower at the zone-boundary point k = (0, 0.5, 1) than at a point near k = (0.15, 0.11, 0.04). Here k is in the reciprocal axes of the conventional cell.", "In HSE06, G₀W₀'s two edge states lie 7.75 eV apart. With bare exact exchange in place of HSE06's exchange and correlation they would lie 18.7 eV apart, so screening takes back 7.8 eV. The quasiparticles' weights Z are 0.83 at the top and 0.89 at the bottom.", "Convergence: 64 k-points, with the screening and the empty bands cut off at 100 eV, give an unconverged 10.31 eV. Extrapolating the mesh, from 27 and 64 points, changes that by −0.03 eV. Extrapolating the basis, by runs with harder PAW files and cutoffs of up to 400 eV on a coarser mesh, from r²SCAN, and by a remainder that is fitted to higher cutoffs in small cells, changes it by +0.56 eV. An edge lies between the mesh's points, where the correction is interpolated. The numerical error is about ±0.10 eV, mostly from the basis.", "Spin–orbit coupling changes r²SCAN's gap by under 0.02 eV."], "on_the_method": {"caveats": ["An edge lies between the mesh's points, where the correction is interpolated. The numerical error is about ±0.10 eV, mostly from the basis."], "uncertainty_of_the_calculation": {"band gap": "0.1 eV"}}}, "run_times": {"this_calculation": ["G₀W₀@HSE06 quasiparticle energies with their ground state, 2 runs (8 atoms, 243 bands, 100 eV screening cutoff): 2.0 min (3×3×3 k-mesh) and 3.6 min (4×4×4 k-mesh) on 4 vCPUs (AMD EPYC).", "G₀W₀@r²SCAN quasiparticle energies with their ground state, 3 runs (8 atoms, 2×2×2 k-mesh): from 16 s (243 bands, 100 eV screening cutoff) to 2.6 min (920 bands, 260 eV screening cutoff) on 4 vCPUs (AMD EPYC), summing to 3.9 min.", "G₀W₀@r²SCAN quasiparticle energies with their ground state (8 atoms, 2×2×2 k-mesh, 1,717 bands, 400 eV screening cutoff): 4.8 min on 16 vCPUs (AMD EPYC).", "r²SCAN single point with band energies, 2 runs (8 atoms, 100 k-points): 2 s (bands at 14 k-points) and 3 s (bands at 2 k-points) on 4 vCPUs.", "r²SCAN+SOC single point with band energies (8 atoms, 100 k-points, with a search for the band edges over many further k-points): 28 s on 16 vCPUs (Intel Xeon).", "Together these used 2.0 vCPU-hours."]}}